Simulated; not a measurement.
{"formula": "HfP2S6", "space_group": "R3", "property": "one free layer's structure and bands, and the energy to peel it off the crystal", "method": {"name": "r²SCAN+rVV10, with HSE06 for the gap that is marked so", "program": "dft", "known_error": "In our tests its exfoliation energies lay within the wide scatter of measurements for three crystals and 35% under the one measurement for a fourth, the gaps of 11 monolayers were on average a fifth narrower than tunnelling spectra give on a substrate (which itself narrows them), and the ionisation energies of three dichalcogenides were within 0.15 eV of the usual values on a substrate, so that with the narrow gaps their affinities came out 0.4 to 0.6 eV too large, while wide-gap BN's ionisation energy was 1.5 eV too small. Those tests were all without HSE06."}, "notes": ["The layer's other figures leave out spin–orbit coupling.", "The shortest contact between the crystal's layers is S–S.", "The layer was relaxed with about 14 Å of vacuum between its images, keeping its symmetry, and wasn't tested for distortions or unstable vibrations. Its cell is converged to about 0.3% by its stress, with any steps made between relaxations in fixed cells.", "The space group and the ground state are the bulk crystal's, as are the sizes of the errors in the later notes, though their warnings about the method hold for the layer too.", "The remaining notes are on the crystal's structure and ground state.", "The gap in r²SCAN+rVV10 is typically 20 to 30% too narrow, by our tests."], "caution": "Some of these results are doubtful; see the notes after them.", "values": {"exfoliation_energy_meV_per_Å2": 14.9, "exfoliation_energy_meV_per_atom": 53, "layer_band_gap_eV": 2.49, "layer_gap_is_direct": null, "layer_least_direct_gap_eV": 2.5, "layer_least_direct_gap_at": "K", "layer_band_gap_hse06_eV": 3.12, "layer_band_gap_with_spin_orbit_eV": 2.43, "layer_ionisation_energy_eV": 6.77, "layer_electron_affinity_eV": 4.29, "layer_magnetic_order": "none", "layer_thickness_between_outermost_nuclei_Å": 3.3, "layer_strain_when_freed_percent": 0.3, "layer_spacing_in_the_crystal_Å": 6.46, "shortest_contact_between_layers_Å": 3.72}, "structure": {"free_layer": {"layer_group_in_its_standard_setting": "p312", "cell": {"a": 6.137, "b": 6.137, "gamma": 120.0}, "columns": ["element", "x", "y", "height_Å"], "atoms": [["Hf", 0.0, 0.0, 0.0], ["P", 0.3333, 0.6667, -1.092], ["P", 0.3333, 0.6667, 1.092], ["S", 0.0337, 0.7006, -1.649], ["S", 0.2994, 0.3331, -1.649], ["S", 0.6669, 0.9663, -1.649], ["S", 0.0337, 0.3331, 1.649], ["S", 0.2994, 0.9663, 1.649], ["S", 0.6669, 0.7006, 1.649]], "relaxed_in": "r²SCAN+rVV10"}, "bulk_crystal": {"cell": {"a": 6.117, "c": 19.374}, "sites": [["Hf", "3a", 0, 0, 0], ["P", "3a", 0, 0, 0.2765], ["P", "3a", 0, 0, 0.3893], ["S", "9b", -0.001, 0.3611, 0.751], ["S", "9b", 0.0008, 0.636, 0.5816]], "relaxed_in": "r²SCAN+rVV10", "starting_structure": "a calculated one from the Alexandria database"}}, "ground_state": {"method": "r²SCAN+rVV10", "program": "dft", "energy_above_hull_meV_per_atom": 0, "magnetic_order": "none"}, "notes_on_the_results": {"notes": ["The layer's gap comes out indirect, with its valence top at K and its conduction bottom at a point 0.8 of the way from Γ to K, but by under 0.1 eV, too little for the method to settle.", "In HSE06, by the DFT code, at the same positions and without spin–orbit coupling, the layer's gap is 3.12 eV, direct or nearly so. The crystal's gap in HSE06 is 2.92 eV.", "In the DFT code's r²SCAN+rVV10, the layer's gap is 2.43 eV with spin–orbit coupling and 2.49 eV without."]}, "run_times": {"this_property": ["r²SCAN+rVV10 single point, 9 runs (9 atoms): from 9 s to 24 s (both of those: 80 k-points) on 4 vCPUs, summing to 2.2 min.", "r²SCAN+rVV10 relaxation in a fixed cell, 3 runs (9 atoms, 16 k-points, cell with vacuum, 5 steps): 15 to 24 s each on 4 vCPUs (AMD EPYC), summing to 56 s.", "r²SCAN+rVV10 single point with band energies, 5 runs (9 atoms, 16 k-points, cell with vacuum): from 10 s (bands at 11 k-points) to 43 s (bands at 22 k-points) on 4 vCPUs (AMD EPYC), summing to 94 s.", "r²SCAN+rVV10 single point with band energies (9 atoms, 16 k-points, bands at 36 k-points, cell with vacuum): 13 s on 16 vCPUs (AMD EPYC).", "HSE06 single point with band energies (9 atoms, 32 k-points, bands at 3 k-points, cell with vacuum): 34 s on 32 vCPUs (AMD EPYC).", "HSE06 single point with band energies (9 atoms, 4×4×4 k-mesh, bands at 3 k-points): 29 s on 16 vCPUs (AMD EPYC).", "r²SCAN+rVV10+SOC single point with band energies (9 atoms, 12 k-points, bands at 12 k-points, cell with vacuum): 14 s on 16 vCPUs (AMD EPYC).", "Together these used 52 vCPU-minutes."]}}